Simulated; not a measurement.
{"formula": "Rb2SiOS2", "space_group": "C2/m", "property": "Bader charges", "method": {"name": "r²SCAN+rVV10, with Bader's analysis of the density", "program": "our DFT code", "known_error": "In our tests on over 100 crystals, our DFT code's and VASP's mean charges of an element differed by 0.01 e in the median, and by about 0.3 e at most, in perchlorates, where our DFT code's match a calculation with all the electrons."}, "notes": ["A Bader charge is not an oxidation state: in a salt it's usually smaller, and in an alloy it also counts how the atoms share the space.", "Our own script averages the atoms' charges, and gives any maximum of the density on a bond between two like atoms of a non-metal or metalloid to those atoms.", "The remaining notes are on the crystal's structure and ground state.", "The gap in r²SCAN+rVV10 is typically 20 to 30% too narrow, by our tests."], "values": {"mean_charges_e": {"Rb": 0.83, "Si": 2.99, "O": -1.69, "S": -1.48}, "mean_basin_volumes_Å3": {"Rb": 28.9, "Si": 4.5, "O": 20.0, "S": 38.2}}, "structure": {"cell": {"a": 13.366, "b": 6.597, "c": 9.379, "beta": 129.75}, "sites": [["Rb", "4i", 0.0683, 0, 0.3239], ["Rb", "4i", 0.2966, 0, 0.1956], ["Si", "4i", 0.3976, 0, 0.8409], ["O", "4g", 0, 0.3188, 0], ["S", "4i", 0.2177, 0, 0.7775], ["S", "4i", 0.3928, 0, 0.6161]], "relaxed_in": "r²SCAN+rVV10", "starting_structure": "a calculated one, made by putting other elements into a structure from the Materials Project or the Crystallography Open Database and relaxing it with the learned potential PET-OMat"}, "ground_state": {"method": "r²SCAN+rVV10", "program": "our DFT code", "energy_above_hull_meV_per_atom": 50, "magnetic_order": "none"}, "run_times": {"this_property": ["Our DFT code, r²SCAN+rVV10 single point with Bader charges (12 atoms, 144 k-points): 13 s on 16 vCPUs (Intel Xeon)."]}}